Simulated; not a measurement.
{"formula": "SrLaNiO4", "space_group": "Cmcm", "property": "lattice thermal conductivity", "of": {"temperature_K": 300}, "method": {"name": "the phonons' Boltzmann equation with three-phonon, four-phonon and isotope scattering but none by electrons or spins, and wave-like tunnelling between branches, on forces from r²SCAN+U", "program": "The DFT code, phono3py 4.13 and FourPhonon 1.3, with our own scripts for the force constants", "known_error": "In our test on six metals, against the lattice's part in published calculations that have the electrons' scattering, three came within 15% and three were about 2 to 4 times too high, and four carbides and nitrides that we checked for their high values were 4 to 9 times too high."}, "notes": ["The crystal is taken as perfectly ordered, and any mixing of its elements on one kind of site, as in a solid solution, would usually lower the conductivity, and greatly if their masses differ widely.", "The conductivity is a mean over directions, for the perfect lattice as it is at 0 K, whether or not that survives to this temperature.", "The force constants were fitted to the forces in 100 randomly displaced supercells, without the long-range forces of Born charges, which need a gap.", "The forces are those of the ferromagnetic state that was calculated, at 0 K. Heat that the spins carry is left out, and so is their scattering of phonons. That scattering would lower the lattice's part, above all where the spins are disordered.", "The strongest bonds set the cubic forces' share, which says little of a loosely held atom.", "The carriers' medians are weighted by the heat that each mode carries, and that of the free path needn't be the product of the other two. These medians follow whichever modes still carry the heat, so more scattering can raise them.", "Branches are counted from the lowest at each wavevector.", "The phonons' mesh has 486 wavevectors, and a listed mode's share of the heat is that of all its equivalent wavevectors together. The modes nearest Γ also stand for the longer waves that the mesh misses, so their shares, and those of the lowest frequencies, depend on the mesh.", "Tunnelling between branches is in the conductivity, and is left out of the shares of the heat and of the medians.", "An element's sites are numbered in the order in which the structure lists them.", "The heat capacity and the diffusivity too are the vibrations' alone.", "The supercells' electrons are smeared by 0.2 eV, which weakens any anomaly that comes from the Fermi surface.", "Wavevectors q are in the reciprocal axes of the conventional cell. After ≡ comes the shortest equivalent one.", "The remaining notes are on the crystal's structure and ground state.", "r²SCAN+U can choose the wrong magnetic order, or give one to a crystal that really has none."], "caution": "Some of these results are doubtful; see the notes after them.", "values": {"conductivity_W_per_m_K": 3.9, "conductivity_by_axis_W_per_m_K": {"a": 4.3, "b": 2.9, "c": 4.5}, "isotopically_pure_conductivity_W_per_m_K": 3.9, "conductivity_in_100_nm_grains_W_per_m_K": 3.2, "conductivity_by_axis_within_one_100_nm_grain_W_per_m_K": {"a": 3.6, "b": 2.3, "c": 3.7}, "frequency_below_which_heat_is_carried_in_100_nm_grains_cm-1": {"50%": 116, "90%": 503}, "percent_of_heat_by_the_lowest_three_branches_in_100_nm_grains": 47, "lattice_thermal_diffusivity_mm2_per_s": 1.4, "isochoric_heat_capacity_MJ_per_m3_K": 2.71, "heat_carriers": {"median_free_path_nm": 9.2, "median_speed_km_per_s": 3.3, "median_lifetime_ps": 2.9, "percent_of_heat_capacity_that_carries_half_the_heat": 1.4}, "frequency_below_which_heat_is_carried_cm-1": {"50%": 74, "90%": 494}, "percent_of_heat_by_frequency_cm-1": {"0 to 100": 57, "100 to 200": 14, "200 to 300": 6, "300 to 400": 5, "400 to 500": 8, "500 to 600": 9}, "percent_of_heat_by_branch": {"1": 22, "2": 23, "3": 12, "4": 0, "5": 1, "6": 1, "7 to 42": 40}, "modes_that_carry_the_most_heat": [{"branch": 1, "at": "q = (0, 0, 1/9)", "equivalent_wavevectors": 2, "frequency_cm-1": 24, "speed_km_per_s": 3.5, "lifetime_ps": 68, "percent_of_heat": 3.8}, {"branch": 1, "at": "q = (1/9, 0, 0)", "equivalent_wavevectors": 2, "frequency_cm-1": 24, "speed_km_per_s": 3.5, "lifetime_ps": 56, "percent_of_heat": 3.2}, {"branch": 1, "at": "q = (0, 1/3, 0)", "equivalent_wavevectors": 2, "frequency_cm-1": 30, "speed_km_per_s": 3.2, "lifetime_ps": 44, "percent_of_heat": 3.1}, {"branch": 2, "at": "q = (1/9, 0, 1/9)", "equivalent_wavevectors": 4, "frequency_cm-1": 34, "speed_km_per_s": 3.5, "lifetime_ps": 27, "percent_of_heat": 2.8}, {"branch": 2, "at": "q = (0, 1/3, 0)", "equivalent_wavevectors": 2, "frequency_cm-1": 30, "speed_km_per_s": 3.2, "lifetime_ps": 35, "percent_of_heat": 2.4}, {"branch": 2, "at": "q = (1/9, 1/3, 1/9)", "equivalent_wavevectors": 8, "frequency_cm-1": 43, "speed_km_per_s": 3.0, "lifetime_ps": 12, "percent_of_heat": 1.9}, {"branch": 3, "at": "q = (0, 0, 1/9)", "equivalent_wavevectors": 2, "frequency_cm-1": 41, "speed_km_per_s": 5.7, "lifetime_ps": 12, "percent_of_heat": 1.9}, {"branch": 3, "at": "q = (0, 1/3, 1/9)", "equivalent_wavevectors": 4, "frequency_cm-1": 68, "speed_km_per_s": 5.7, "lifetime_ps": 5.5, "percent_of_heat": 1.8}], "heat_capacity_weighted_anharmonic_linewidth_percent_of_frequency": 3.9, "cubic_forces_at_classical_thermal_displacements_percent_of_harmonic": 16, "four_phonon_percent_of_heat_carrying_phonons_scattering": 11, "tunnelling_percent_of_conductivity": 15}, "structure": {"cell": {"a": 5.404, "b": 12.426, "c": 5.419}, "sites": [["Sr", "4c", 0, 0.1072, 0.25], ["La", "4c", 0, 0.3862, 0.25], ["Ni", "4c", 0, 0.7503, 0.25], ["O", "4c", 0, 0.5797, 0.25], ["O", "4c", 0, 0.9102, 0.25], ["O", "8d", 0.25, 0.25, 0]], "relaxed_in": "r²SCAN+U (U = 2.4 eV on Ni)", "starting_structure": "a calculated one from the Materials Project"}, "ground_state": {"method": "r²SCAN+U", "program": "dft", "energy_above_hull_meV_per_atom": 9, "magnetic_order": "ferromagnetic", "kind_of_order_is_decided_in_this_method": false}, "notes_on_the_results": {"notes": ["In r²SCAN+U the crystal has no gap, or one of under 0.1 eV. Heat that electrons carry, which is most of a good metal's, is left out, and so is their scattering of phonons. In our test, InAs, InSb and black phosphorus, whose calculated gaps are under 0.1 eV, came within 13% of their measured conductivities. Cu, TiC and θ-TaN came within 15% of the lattice's part in published calculations that have that scattering, but W was 4 times as high. Al was about 2 to 3.5 times as high as published even without it. TiN, HfN, TaC and NbC, which were checked for their high values, were 4 to 9 times as high as published lattice parts.", "The conductivity would be 13% higher without four-phonon scattering, and 3% lower in the relaxation-time approximation.", "Our own correction for the longest sound waves, which phono3py's mesh samples poorly, gives 11% of the conductivity.", "The grains' walls are taken to scatter every phonon. The conductivity in grains includes 0.60 W/(m K) of tunnelling, which was calculated again with the walls' scattering added to the modes' widths. The values by axis within one grain include tunnelling.", "Tunnelling isn't calculated again for the mean values without four-phonon scattering and with one isotope of each element, but is held at 0.60 W/(m K).", "By the fitted force constants, the lowest optical mode at Γ is 87 cm⁻¹, moving the atoms mostly along c, with 55% of its kinetic energy on O (37% on O1 and 15% on O3), 30% on La and 12% on Sr; and the lowest mode of the waves that double the cell, at the zone-boundary point q = (1, 0, 0) ≡ (0, 1, 0), is 68 cm⁻¹, moving the atoms mostly along c, with 61% of its kinetic energy on La, 14% on Sr, 13% on O and 12% on Ni. A mode can be low because its atoms are heavy, so these shares needn't show which atom is held most loosely.", "A separate calculation of its harmonic spectrum, by frozen waves, found no imaginary mode at its own wavevectors.", "The remaining notes are on the crystal's structure and ground state.", "The crystal lies 9 meV per atom above another structure of this formula, one from our own calculations in space group Cmmm.", "The magnetic order is undecided, since the lowest states are too close to rank with confidence.", "The crystal comes out as a metal with its U, which suits insulators: a U favours moments, and an order of charges or orbitals that would open a gap can be missed."]}, "run_times": {"this_property": ["Drawing of randomly displaced supercells: 3 s on 4 vCPUs (AMD EPYC).", "r²SCAN+U single point, 104 runs (spin-polarised): from 38 s (42 atoms, 30 k-points) to 3.2 min (70 atoms, 48 k-points) on 16 vCPUs, summing to 2.7 h.", "phono3py and FourPhonon, phonon Boltzmann transport with three-phonon scattering and randomly sampled four-phonon processes, after a fit of force constants to given forces (14 atoms, 486 three-phonon q-points): 4.6 min on 16 vCPUs (AMD EPYC).", "Together these used 45 vCPU-hours."]}}